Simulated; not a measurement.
{"material": "amorphous Zr₈₇Sc₁₃ oxynitride with 49% N", "nominal_atomic_percent": {"N": 29.82, "O": 31.03, "Sc": 5.09, "Zr": 34.06}, "how_its_cells_were_made": "The learned potential PET-MAD-S 1.6 cooled 6 melts of about 97 atoms (starting temperature 3900 to 4300 K) at 85 to 270 K/ps, with its pressure corrected to DFT's, to 45% of their starting temperature, and then to 300 K in a few ps. VASP, in r²SCAN+rVV10 without spin, then relaxed each glass's atoms and volume at 0 K. Springs kept the hot anions from pairing. So fast a quench leaves more disorder than a real glass has, and the composition may really crystallise or unmix.", "remarks": ["Some of these results are doubtful; see the notes after them."], "cell": "Number 4 of 5. One cell's values scatter about the glass's.", "atoms_in_the_cell": {"N": 29, "O": 30, "Sc": 5, "Zr": 33}, "structure": {"method": "A learned potential's quench, last relaxed in r²SCAN+rVV10 by our DFT code.", "cubic_cell_side_angstrom": 10.864, "positions_angstrom": {"N": [[6.42, 6.07, 3.44], [3.58, 9.26, 1.36], [2.78, 8.0, 7.12], [9.12, 6.88, 4.24], [7.66, 2.09, 10.59], [2.21, 0.06, 7.84], [4.21, 4.15, 3.19], [3.17, 9.66, 4.57], [9.18, 8.41, 1.62], [2.15, 5.72, 9.73], [1.03, 4.68, 3.95], [10.4, 3.27, 7.28], [5.27, 3.38, 5.55], [8.14, 9.01, 6.9], [2.71, 1.89, 5.71], [10.54, 0.69, 8.24], [7.87, 1.25, 5.41], [10.66, 2.26, 4.76], [3.44, 5.37, 6.44], [4.57, 4.48, 8.81], [7.87, 8.48, 9.71], [6.29, 8.4, 1.61], [8.47, 9.67, 4.31], [2.12, 3.17, 8.6], [7.24, 3.12, 8.14], [9.96, 5.54, 9.85], [9.98, 3.2, 2.09], [10.68, 8.66, 7.52], [10.62, 2.72, 10.22]], "O": [[9.38, 5.76, 1.7], [5.36, 7.18, 9.36], [1.05, 6.21, 1.5], [1.13, 8.71, 2.15], [5.19, 0.56, 5.15], [1.9, 3.74, 1.25], [7.8, 0.44, 8.25], [8.46, 4.24, 5.1], [5.95, 8.77, 4.48], [3.87, 6.33, 1.19], [0.7, 8.02, 4.53], [5.83, 10.6, 10.58], [5.46, 9.56, 7.25], [3.41, 1.72, 10.49], [0.58, 8.48, 10.31], [7.04, 5.67, 0.08], [4.88, 1.19, 2.32], [5.14, 3.62, 0.47], [9.38, 10.65, 10.65], [10.63, 0.45, 2.36], [7.03, 3.71, 2.35], [10.86, 10.56, 5.22], [3.4, 6.77, 3.96], [1.44, 0.16, 0.23], [2.34, 1.15, 2.93], [6.89, 6.05, 7.5], [4.78, 1.49, 7.75], [0.51, 5.79, 6.69], [3.2, 8.3, 9.73], [7.91, 0.79, 2.14]], "Sc": [[10.8, 9.77, 0.91], [7.74, 9.8, 0.69], [1.37, 10.01, 3.78], [8.28, 4.98, 3.27], [2.56, 5.24, 2.63]], "Zr": [[3.78, 10.61, 6.48], [8.73, 6.84, 10.84], [9.29, 9.76, 8.55], [7.51, 8.01, 3.32], [0.54, 4.77, 8.5], [10.81, 4.5, 0.69], [10.46, 4.32, 5.47], [1.59, 9.03, 8.41], [3.71, 3.29, 7.14], [5.61, 5.3, 1.64], [2.15, 7.62, 0.47], [4.89, 5.25, 4.74], [9.43, 1.68, 0.85], [3.25, 3.87, 10.32], [4.29, 8.57, 3.32], [3.26, 0.48, 1.22], [0.86, 2.7, 3.12], [0.68, 1.34, 6.44], [3.62, 6.47, 8.44], [7.2, 3.01, 6.09], [6.74, 8.01, 7.97], [9.23, 2.24, 8.68], [9.21, 0.7, 3.98], [6.52, 4.84, 9.05], [9.79, 8.57, 5.63], [6.92, 10.29, 5.69], [5.09, 8.69, 0.01], [2.09, 6.8, 5.68], [6.25, 1.24, 9.07], [1.43, 1.36, 9.45], [4.17, 2.06, 4.19], [10.56, 7.23, 2.78], [6.41, 2.17, 1.38]]}}, "density": {"method": "The volume that VASP's r²SCAN+rVV10 gave after the learned potential's quench.", "known_error": "It was 4% from the measured density (root mean square) in 45 oxide glasses and dense films.", "g_per_cm3": 5.34}, "thermal_conductivity": {"method": "Calculated by the harmonic theory of Allen and Feldman, in r²SCAN+rVV10 without spin, by our plane-wave PAW DFT code. That relaxed the cell's atoms again at its volume, to 0.003 eV/Å, and found its force constants by perturbation theory, at 500 eV and Γ. They were interpolated to 4×4×4 wavevectors, with the long-ranged forces of the Born charges. A mode's diffusivity sums its couplings to the others by the heat flux, and we gave that sum's delta function a Gaussian's standard deviation of 1.2 meV, which is four spacings of the lower half of the modes. The modes have Bose–Einstein statistics, and the structure is frozen at every temperature. Anharmonicity, the long free paths of sound waves, any electrons' heat and a film's interfaces are left out.", "known_error": "It usually reads low, and it failed its check on films. For about 55 bulk oxide glasses at room temperature, it gave a median 0.8 of the measured value, and 0.65 to 1.1 for eight in ten. About a quarter of those were measured as diffusivities, which we multiplied by our own heat capacities. For 19 oxide and nitride films the median was 0.8 too, but that range was 0.5 to 1.6, and it predicted the changes between one laboratory's films no better than assuming none. In–Zn and In–Ga–Zn oxides read 0.45 to 0.75, and no oxide of Hf or Zr could be checked. Other temperatures are nearly unchecked, and the cold values can be much lower still, as Si₃N₄'s was at 100 K.", "at_300_k_w_per_m_k": 0.995, "along_x_y_and_z_at_300_k_w_per_m_k": [1.03, 0.948, 1.01], "by_temperature_w_per_m_k": {"100 K": 0.499, "150 K": 0.698, "200 K": 0.836, "250 K": 0.93, "300 K": 0.995, "400 K": 1.07, "500 K": 1.12, "600 K": 1.14}}, "dielectric_response": {"method": "Perturbation theory in r²SCAN+rVV10 by our DFT code, on a shifted 2×2×2 mesh, with the ions' part from the harmonic modes at Γ. One soft mode can dominate that part in a cell.", "known_error": "These weren't themselves checked against measurements. In 356 oxide cells both constants were a median 2% above those of a method in VASP, whose static constant erred by about 25% against measured oxides. That one was 1.6 to 1.8 times too high for five of nine films with much La or Zr, and only 0.4 to 0.6 of the four highest measured constants, those of Nb₂O₅, SrTa₂O₆, LaLuO₃ and a bismuth borate.", "electronic_dielectric_constant": 6.4, "static_dielectric_constant": 27.5, "mean_born_charges_e": {"N": -3.45, "O": -2.81, "Sc": 3.93, "Zr": 4.99}}, "notes_on_the_results": {"remarks": ["3 of the 6 melts showed Bragg peaks at first, and ended amorphous only when cooled again, faster.", "1 of the 6 melts ended with crystallites or stacked layers, and is left out."]}, "run_times": ["r²SCAN+rVV10 relaxation, perturbation theory with a field and Allen–Feldman sums in our DFT code (97 atoms): 480 s on 16 vCPUs (AMD EPYC)."]}